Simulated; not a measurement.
{"formula": "Sr2(CN2)F2", "space_group": "P-3m1", "property": "electronic permittivity and Born charges", "method": {"name": "HSE06 perturbation theory, with the ions held, on the structure from r²SCAN", "program": "dft", "known_error": "In our tests of HSE06 on 19 crystals without moments, the electronic permittivity was typically 2% from the measured one, and at worst 35% too low."}, "notes": ["The indices and the reflectance, at normal incidence, hold well below the gap and above the vibrations, and the polarisability is by Clausius and Mossotti's relation. A single permittivity is a mean over directions, and the single index and the reflectance follow from the mean electronic permittivity. The principal indices are listed lowest first, and the birefringence is their spread.", "Tensors have x along a and y in the plane of a and b, and a Born tensor is that of the atom at its site's listed position, with a row for each direction of the field.", "The structure's stability wasn't tested in HSE06.", "The remaining notes are on the crystal's structure and ground state.", "The gap in r²SCAN is typically 20 to 30% too narrow, by our tests."], "structure": {"cell": {"a": 4.032, "c": 8.355}, "sites": [["Sr", "2d", "1/3", "2/3", 0.2963], ["C", "1a", 0, 0, 0], ["N", "2c", 0, 0, 0.1472], ["F", "2d", "1/3", "2/3", 0.5962]], "relaxed_in": "r²SCAN", "starting_structure": "a calculated one, made by putting other elements into a structure from the Materials Project or the Crystallography Open Database and relaxing it with the learned potential PET-OMat"}, "values": {"electronic_permittivity": 2.49, "refractive_index": 1.58, "principal_refractive_indices": [1.514, 1.514, 1.695], "birefringence": 0.181, "reflectance_below_the_gap": 0.05, "electronic_polarisability_Å3_per_formula_unit": 9.31, "electronic_permittivity_tensor": [[2.29, 0, 0], [0, 2.29, 0], [0, 0, 2.87]], "born_charges_e": [{"site": "Sr", "mean": 2.47, "tensor": [[2.4, 0, 0], [0, 2.4, 0], [0, 0, 2.61]]}, {"site": "C", "mean": 1.13, "tensor": [[-0.14, 0, 0], [0, -0.14, 0], [0, 0, 3.69]]}, {"site": "N", "mean": -1.68, "tensor": [[-1.11, 0, 0], [0, -1.11, 0], [0, 0, -2.81]]}, {"site": "F", "mean": -1.37, "tensor": [[-1.22, 0, 0], [0, -1.22, 0], [0, 0, -1.65]]}]}, "ground_state": {"method": "r²SCAN", "program": "dft", "energy_above_hull_meV_per_atom": 7, "magnetic_order": "none"}, "run_times": {"this_property": ["HSE06 single point (7 atoms, 36 k-points): 6 s on 16 vCPUs (AMD EPYC).", "HSE06 DFPT permittivity and Born charges with their ground state (7 atoms, 36 k-points, further k-points of its own for the field's response): 20 s on 16 vCPUs (AMD EPYC).", "Together these used 6.9 vCPU-minutes."]}}